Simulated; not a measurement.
{"formula": "W3Te2Se2S2", "space_group": "P3m1", "property": "spin–orbit splittings at the band edges", "method": {"name": "r²SCAN with spin–orbit coupling", "program": "dft", "known_error": "In our tests on 11 semiconductors with no atom heavier than tellurium, r²SCAN's split-off energies were typically 5% under the measured ones (in Carrier and Wei, arXiv:cond-mat/0403409), while its gaps are usually too narrow, and its spin splittings have had only one test against measurement (Sakano et al., arXiv:1205.3005)."}, "notes": ["The bands, and so the gap, were made self-consistent with spin–orbit coupling, with no atom moved."], "caution": "The crystal's structure or ground state is in some doubt; see the notes after the results.", "values": {"r²SCAN_gap_without_the_coupling_eV": 0.05, "r²SCAN_gap_with_the_coupling_eV": 0.0}, "structure": {"cell": {"a": 3.323, "c": 20.614}, "sites": [["W", "1a", 0, 0, 0], ["W", "1a", 0, 0, 0.3559], ["W", "1b", "1/3", "2/3", 0.6634], ["Te", "1b", "1/3", "2/3", 0.0916], ["Te", "1b", "1/3", "2/3", 0.9083], ["Se", "1a", 0, 0, 0.583], ["Se", "1a", 0, 0, 0.7438], ["S", "1b", "1/3", "2/3", 0.2824], ["S", "1b", "1/3", "2/3", 0.4293]], "relaxed_in": "r²SCAN+rVV10", "starting_structure": "a calculated one from the Alexandria database"}, "ground_state": {"method": "r²SCAN+rVV10", "program": "dft", "energy_above_hull_meV_per_atom": 81, "magnetic_order": "none"}, "notes_on_the_results": {"notes": ["With the coupling any gap is under 0.05 eV in this functional, so there are no band edges to tell of.", "The remaining notes are on the crystal's structure and ground state.", "In r²SCAN+rVV10, a gap as narrow as this crystal's is often half the real one, or less.", "Spin–orbit coupling takes the ground state's density of states at the Fermi level from 0.00 to 0.04 per eV per atom."]}, "run_times": {"this_property": ["r²SCAN single point, 2 runs (9 atoms): 8 s (98 k-points) and 12 s (242 k-points) on 4 vCPUs (AMD EPYC).", "r²SCAN single point with band energies, 2 runs (9 atoms, 144 k-points): 17 s (bands at 51 k-points) and 23 s (bands at 106 k-points) on 4 vCPUs (AMD EPYC).", "r²SCAN+SOC single point with band energies (9 atoms, 144 k-points, with a search for the band edges over many further k-points): 62 s on 16 vCPUs (AMD EPYC).", "Together these used 21 vCPU-minutes."]}}